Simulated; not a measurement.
{"formula": "GdRh5", "space_group": "P6/mmm", "property": "Mössbauer parameters", "of": {"nucleus": "155Gd"}, "method": {"name": "r²SCAN", "program": "dft", "known_error": "In our tests its isomer shifts missed 17 measured ones by 0.02 mm/s on average, of a range of 0.7."}, "notes": ["The parameters are for atoms at rest. Velocities are for the γ ray of 86.5 keV. The coupling is eQVzz, for the ground level's tabulated quadrupole moment Q of +1270 mb (Stone, IAEA, INDC(NDS)-0833, 2021).", "The isomer shift is against a source in SmPd₃, from the density at the nucleus by a straight line that is fitted to the measured shifts of 17 sites. Thirteen of those sites are in closely related silicides, and none is in an oxide. In our tests on three metals, Vzz was 0.4 to 1.6 times the measured one.", "Spin–orbit coupling is left out, which can move the gradients at and beside Gd. In our tests it moved some heavy elements' by next to nothing, and Bi's in Bi₂Se₃ by over half.", "The gradients are those of the magnetic state, whose order, uneven filling of the orbitals or slight distortion can give a site a gradient or an asymmetry that the structure's symmetry forbids.", "The remaining notes are on the crystal's structure and ground state.", "r²SCAN can choose the wrong magnetic order in a metal."], "caution": "The crystal's structure or ground state is in some doubt; see the notes after the results.", "structure": {"cell": {"a": 5.196, "c": 4.293}, "sites": [["Gd", "1a", 0, 0, 0], ["Rh", "2c", "1/3", "2/3", 0], ["Rh", "3g", 0.5, 0, 0.5]], "relaxed_in": "r²SCAN", "starting_structure": "a measured one from the Crystallography Open Database"}, "values": {"sites": {"Gd": {"isomer_shift_mm_per_s": 0.39, "quadrupole_coupling_mm_per_s": 5.72, "Vzz_1e21_V_per_m2": 13.0, "asymmetry": 0, "Vzz_axis": "along c"}}}, "ground_state": {"method": "r²SCAN", "program": "dft", "energy_above_hull_meV_per_atom": 70, "magnetic_order": "ferromagnetic", "kind_of_order_is_decided_in_this_method": false}, "notes_on_the_results": {"notes": ["No hyperfine field is given, since in our tests at Eu and Gd its contact part was 3 to 8 times the whole measured field.", "The remaining notes are on the crystal's structure and ground state.", "The magnetic order is undecided, since the lowest states are too close to rank with confidence."]}, "run_times": {"this_property": ["r²SCAN single point with electric field gradients (6 atoms, 4,864 k-points, spin-polarised): 58 s on 16 vCPUs (AMD EPYC).", "r²SCAN single point with electric field gradients (6 atoms, 2,160 k-points, spin-polarised): 2.1 min on 4 vCPUs (AMD EPYC).", "Together these used 24 vCPU-minutes."]}}